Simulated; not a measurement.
{"series": "Permittivity and gap: rutile TiO₂, as a (100) film clamped to the lattice of an electrode", "what_changes": "the electrode", "about": "These values are gathered from the members' own records, and the series may have further members that aren't given here. A pair of members is compared in the methods that have both. The methods disagree on it if two put it in opposite orders, each by more than any stated margin, and it's otherwise too close to tell if one is within that margin. Signs are counted likewise. A percentage is null where the mean size is within the margin. Agreement between methods doesn't show that they're right.", "quantities": [{"quantity": "1000 over the static permittivity normal to the film", "methods_and_checks": ["DFT in VASP at 0 K, in small ordered cells, from structures that the learned potential PET-MAD proposed. Each functional has its own relaxations. A ferroelectric cell's permittivity is that of one frozen domain. So a dopant or strain that makes it more polar can lower it here, and yet raise it at room temperature, by bringing the Curie point nearer. No such permittivity has a check against measurements. Of the checks against measurements that bear on such cells, r²SCAN+rVV10 passed 1 and missed 3, as the members' records say. Undoped rutile TiO₂ is much too soft here. Its permittivity in r²SCAN+rVV10 is about 270 along a and 440 along c, against a measured 90 and 167 at room temperature, and 115 and 251 at 4 K (Samara and Peercy). So it probably turns polar too readily with strain or dopants. In PBEsol even the stress-free crystal distorts, by its vibration at (½, ½, ¼), which the real one doesn't."], "members": [{"member": "IrO₂", "note": "By formal charges, its ions' shifts give a polarisation in µC/cm² of 42.4 in r²SCAN+rVV10, 47 in PBEsol and 43.1 in the LDA. Its own record lists a doubt.", "r²SCAN+rVV10": 11.7, "PBEsol": 13.5, "LDA": 12.5}, {"member": "MoO₂", "note": "Its own record lists a doubt.", "r²SCAN+rVV10": 13.1, "PBEsol": 14.4, "LDA": 10.9}, {"member": "RhO₂", "note": "By formal charges, its ions' shifts give a polarisation in µC/cm² of 28.2 in r²SCAN+rVV10, 34.5 in PBEsol and 27.6 in the LDA. Its own record lists a doubt.", "r²SCAN+rVV10": 6.7, "PBEsol": 8.8, "LDA": 7.2}, {"member": "RuO₂", "note": "By formal charges, its ions' shifts give a polarisation in µC/cm² of 32.4 in r²SCAN+rVV10, 37 in PBEsol and 31.2 in the LDA. Its own record lists a doubt.", "r²SCAN+rVV10": 8.0, "PBEsol": 9.7, "LDA": 8.4}, {"member": "SnO₂", "note": "By formal charges, its ions' shifts give a polarisation in µC/cm² of 53.7 in r²SCAN+rVV10, 60.3 in PBEsol and 56.6 in the LDA. Its own record lists a doubt.", "r²SCAN+rVV10": 19.2, "PBEsol": 22.6, "LDA": 21.2}, {"member": "WO₂", "note": "Its own record lists a doubt.", "r²SCAN+rVV10": 15.0, "PBEsol": 16.2, "LDA": 12.5}], "agreement": {"margin": 0.4, "all methods": {"on_each_member's_sign": {"agree": 6, "disagree": 0}, "on_each_pair's_order": {"agree": 13, "disagree": 1, "too_close_to_tell": 1}}, "PBEsol against r²SCAN+rVV10": {"on_each_member's_sign": {"agree": 6, "disagree": 0}, "on_each_pair's_order": {"agree": 15, "disagree": 0}, "mean_difference": 1.92, "mean_absolute_difference_as_percent_of_the_mean_size": 15.6, "mean_absolute_difference_in_changes_between_members_as_percent_of_their_mean_size": 15.9}, "LDA against r²SCAN+rVV10": {"on_each_member's_sign": {"agree": 6, "disagree": 0}, "on_each_pair's_order": {"agree": 13, "disagree": 1, "too_close_to_tell": 1}, "mean_difference": -0.167, "mean_absolute_difference_as_percent_of_the_mean_size": 11.4, "mean_absolute_difference_in_changes_between_members_as_percent_of_their_mean_size": 37.2}}}, {"quantity": "1000 over the mean static permittivity", "methods_and_checks": ["DFT in VASP at 0 K, in small ordered cells, from structures that the learned potential PET-MAD proposed. Each functional has its own relaxations. A ferroelectric cell's permittivity is that of one frozen domain. So a dopant or strain that makes it more polar can lower it here, and yet raise it at room temperature, by bringing the Curie point nearer. No such permittivity has a check against measurements. Of the checks against measurements that bear on such cells, r²SCAN+rVV10 passed 1 and missed 3, as the members' records say. Undoped rutile TiO₂ is much too soft here. Its permittivity in r²SCAN+rVV10 is about 270 along a and 440 along c, against a measured 90 and 167 at room temperature, and 115 and 251 at 4 K (Samara and Peercy). So it probably turns polar too readily with strain or dopants. In PBEsol even the stress-free crystal distorts, by its vibration at (½, ½, ¼), which the real one doesn't."], "members": [{"member": "IrO₂", "note": "By formal charges, its ions' shifts give a polarisation in µC/cm² of 42.4 in r²SCAN+rVV10, 47 in PBEsol and 43.1 in the LDA. Its own record lists a doubt.", "r²SCAN+rVV10": 14.0, "PBEsol": 16.5, "LDA": 14.8}, {"member": "MoO₂", "note": "Its own record lists a doubt.", "r²SCAN+rVV10": 9.1, "PBEsol": 9.4, "LDA": 6.9}, {"member": "RhO₂", "note": "By formal charges, its ions' shifts give a polarisation in µC/cm² of 28.2 in r²SCAN+rVV10, 34.5 in PBEsol and 27.6 in the LDA. Its own record lists a doubt.", "r²SCAN+rVV10": 7.9, "PBEsol": 10.7, "LDA": 8.2}, {"member": "RuO₂", "note": "By formal charges, its ions' shifts give a polarisation in µC/cm² of 32.4 in r²SCAN+rVV10, 37 in PBEsol and 31.2 in the LDA. Its own record lists a doubt.", "r²SCAN+rVV10": 9.6, "PBEsol": 11.8, "LDA": 9.7}, {"member": "SnO₂", "note": "By formal charges, its ions' shifts give a polarisation in µC/cm² of 53.7 in r²SCAN+rVV10, 60.3 in PBEsol and 56.6 in the LDA. Its own record lists a doubt.", "r²SCAN+rVV10": 18.9, "PBEsol": 22.6, "LDA": 21.0}, {"member": "WO₂", "note": "Its own record lists a doubt.", "r²SCAN+rVV10": 10.2, "PBEsol": 10.3, "LDA": 7.5}], "agreement": {"margin": 0.4, "all methods": {"on_each_member's_sign": {"agree": 6, "disagree": 0}, "on_each_pair's_order": {"agree": 12, "disagree": 3}}, "PBEsol against r²SCAN+rVV10": {"on_each_member's_sign": {"agree": 6, "disagree": 0}, "on_each_pair's_order": {"agree": 12, "disagree": 2, "too_close_to_tell": 1}, "mean_difference": 1.93, "mean_absolute_difference_as_percent_of_the_mean_size": 16.6, "mean_absolute_difference_in_changes_between_members_as_percent_of_their_mean_size": 36.7}, "LDA against r²SCAN+rVV10": {"on_each_member's_sign": {"agree": 6, "disagree": 0}, "on_each_pair's_order": {"agree": 12, "disagree": 3}, "mean_difference": -0.267, "mean_absolute_difference_as_percent_of_the_mean_size": 11.8, "mean_absolute_difference_in_changes_between_members_as_percent_of_their_mean_size": 47.2}}}, {"quantity": "the permittivity between fields of ±1 MV/cm normal to the film", "methods_and_checks": ["DFT in VASP at 0 K, in small ordered cells, from structures that the learned potential PET-MAD proposed. Each functional has its own relaxations. Of the checks against measurements that bear on such cells, r²SCAN+rVV10 passed none and missed 1, as the members' records say."], "members": [{"member": "IrO₂", "note": "Its own record lists a doubt.", "r²SCAN+rVV10": 85.6, "PBEsol": 74.1, "LDA": 79.7}, {"member": "MoO₂", "note": "Its own record lists a doubt.", "r²SCAN+rVV10": 79.4, "PBEsol": 71.1, "LDA": 100.0}, {"member": "RhO₂", "note": "Its own record lists a doubt.", "r²SCAN+rVV10": 156.0, "PBEsol": 116.0, "LDA": 144.0}, {"member": "RuO₂", "note": "Its own record lists a doubt.", "r²SCAN+rVV10": 128.0, "PBEsol": 105.0, "LDA": 121.0}, {"member": "SnO₂", "note": "Its own record lists a doubt.", "r²SCAN+rVV10": 52.0, "PBEsol": 44.1, "LDA": 47.1}, {"member": "WO₂", "note": "Its own record lists a doubt.", "r²SCAN+rVV10": 68.1, "PBEsol": 62.8, "LDA": 84.4}], "agreement": {"margin": 3.5, "all methods": {"on_each_member's_sign": {"agree": 6, "disagree": 0}, "on_each_pair's_order": {"agree": 13, "disagree": 2}}, "PBEsol against r²SCAN+rVV10": {"on_each_member's_sign": {"agree": 6, "disagree": 0}, "on_each_pair's_order": {"agree": 14, "disagree": 0, "too_close_to_tell": 1}, "mean_difference": -16.0, "mean_absolute_difference_as_percent_of_the_mean_size": 16.9, "mean_absolute_difference_in_changes_between_members_as_percent_of_their_mean_size": 31.4}, "LDA against r²SCAN+rVV10": {"on_each_member's_sign": {"agree": 6, "disagree": 0}, "on_each_pair's_order": {"agree": 13, "disagree": 2}, "mean_difference": 1.18, "mean_absolute_difference_as_percent_of_the_mean_size": 11.7, "mean_absolute_difference_in_changes_between_members_as_percent_of_their_mean_size": 33.1}}}, {"quantity": "the gap, in eV", "methods_and_checks": ["DFT in VASP at 0 K, in small ordered cells, from structures that the learned potential PET-MAD proposed. Each functional has its own relaxations, but for the hybrids and any G₀W₀, which are on the r²SCAN+rVV10 structures. Of the checks against measurements that bear on such cells, HSE06 passed 1 and missed none, as the members' records say."], "members": [{"member": "IrO₂", "note": "Its own record lists a doubt.", "r²SCAN+rVV10": 2.5, "PBEsol": 2.17, "LDA": 2.14, "HSE06": 3.67, "dielectric-dependent hybrid": 3.35}, {"member": "MoO₂", "note": "Its own record lists a doubt.", "r²SCAN+rVV10": 2.5, "PBEsol": 2.13, "LDA": 2.06, "HSE06": 3.65, "dielectric-dependent hybrid": 3.34}, {"member": "RhO₂", "note": "Its own record lists a doubt.", "r²SCAN+rVV10": 2.37, "PBEsol": 2.06, "LDA": 1.97, "HSE06": 3.55, "dielectric-dependent hybrid": 3.17}, {"member": "RuO₂", "note": "Its own record lists a doubt.", "r²SCAN+rVV10": 2.42, "PBEsol": 2.08, "LDA": 2.02, "HSE06": 3.59, "dielectric-dependent hybrid": 3.24}, {"member": "SnO₂", "note": "Its own record lists a doubt.", "r²SCAN+rVV10": 2.54, "PBEsol": 2.21, "LDA": 2.18, "HSE06": 3.71, "dielectric-dependent hybrid": 3.45, "G₀W₀": 3.94}, {"member": "WO₂", "note": "Its own record lists a doubt.", "r²SCAN+rVV10": 2.56, "PBEsol": 2.19, "LDA": 2.11, "HSE06": 3.7, "dielectric-dependent hybrid": 3.41}], "agreement": {"margin": 0.02, "all methods": {"on_each_member's_sign": {"agree": 6, "disagree": 0}, "on_each_pair's_order": {"agree": 11, "disagree": 1, "too_close_to_tell": 3}}, "PBEsol against r²SCAN+rVV10": {"on_each_member's_sign": {"agree": 6, "disagree": 0}, "on_each_pair's_order": {"agree": 11, "disagree": 0, "too_close_to_tell": 4}, "mean_difference": -0.342, "mean_absolute_difference_as_percent_of_the_mean_size": 13.8, "mean_absolute_difference_in_changes_between_members_as_percent_of_their_mean_size": 32.8}, "LDA against r²SCAN+rVV10": {"on_each_member's_sign": {"agree": 6, "disagree": 0}, "on_each_pair's_order": {"agree": 12, "disagree": 1, "too_close_to_tell": 2}, "mean_difference": -0.402, "mean_absolute_difference_as_percent_of_the_mean_size": 16.2, "mean_absolute_difference_in_changes_between_members_as_percent_of_their_mean_size": 52.7}, "HSE06 against r²SCAN+rVV10": {"on_each_member's_sign": {"agree": 6, "disagree": 0}, "on_each_pair's_order": {"agree": 13, "disagree": 0, "too_close_to_tell": 2}, "mean_difference": 1.16, "mean_absolute_difference_as_percent_of_the_mean_size": 46.9, "mean_absolute_difference_in_changes_between_members_as_percent_of_their_mean_size": 19.8}, "dielectric-dependent hybrid against r²SCAN+rVV10": {"on_each_member's_sign": {"agree": 6, "disagree": 0}, "on_each_pair's_order": {"agree": 13, "disagree": 0, "too_close_to_tell": 2}, "mean_difference": 0.845, "mean_absolute_difference_as_percent_of_the_mean_size": 34.0, "mean_absolute_difference_in_changes_between_members_as_percent_of_their_mean_size": 49.6}}}]}